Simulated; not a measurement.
{"formula": "TbRu2P2", "space_group": "I4/mmm", "property": "optical response and colour of a metal", "method": {"name": "r²SCAN", "program": "our DFT code", "known_error": "In our tests on 21 metals, its reflectance near 633 nm missed the measured one by 4 percentage points in the median, but by 19 to 28 in copper, TiN and AuAl₂, and in an earlier test by 38 in VN."}, "notes": ["The spectrum is that of independent particles, without local fields or spin–orbit coupling. The free electrons' damping isn't calculated, but taken as 0.1 eV. The transitions between bands are smeared by 0.1 eV, and their lifetimes, which would smooth peaks and dips, are left out.", "A reflectance is a flat surface's at normal incidence, and the colour is that of its mirror reflection in daylight. They and ε are means over polarisations. The film is free-standing and has that mean ε, and the sunlight is AM1.5G. The sphere is far smaller than the wavelength, and a value for a range is a mean over photon energy.", "The lowest plasmon is taken as the first energy at which ε₁ rises through zero with an ε₂ under 2, or under 5 if that zero is sharp. The strongest peak of energy loss can lie far higher. Over 8 eV ε₁ often grazes zero, so the plasmon can be many eV wide, and another zero could have counted. Its energy hasn't been tested against measurement."], "values": {"unscreened_plasma_energy_of_free_electrons_eV": 4.39, "least_unscreened_plasma_energy_over_polarisations_eV": 3.77, "polarisation_of_plasmon_and_onset": "along c", "lowest_plasmon_eV": 18.31, "interband_onset_eV": null, "reflectance_percent": {"450 nm": 41, "550 nm": 45, "633 nm": 47, "650 nm": 47}, "permittivity_at_633_nm": {"ε1": 4.9, "ε2": 14}, "interband_ε2": {"0.5 eV": 28, "0.75 eV": 23, "1 eV": 26, "1.25 eV": 21, "1.5 eV": 15, "2 eV": 14, "3 eV": 12, "5 eV": 11}, "colour_CIELAB": {"L*": 73, "a*": 1, "b*": 5, "C*": 5}, "sunlight_absorbed_by_an_opaque_piece_percent": 48, "daylight_through_a_10_nm_film_percent": 32, "width_of_hyperbolic_range_eV": 0.0, "absorption_of_a_small_sphere_in_water_um2_per_um3": {"400 to 700 nm": 16, "700 to 1350 nm": 5.9}, "mean_interband_ε2_from_800_to_2500_nm": 23}, "structure": {"cell": {"a": 4.033, "c": 9.575}, "sites": [["Tb", "2a", 0, 0, 0], ["Ru", "4d", 0, 0.5, 0.25], ["P", "4e", 0, 0, 0.3739]], "relaxed_in": "r²SCAN", "starting_structure": "a calculated one from the Materials Project"}, "ground_state": {"method": "r²SCAN", "program": "our DFT code", "energy_above_hull_meV_per_atom": 0, "magnetic_order_without_4f_moments": "none"}, "notes_on_the_results": {"notes": ["Our DFT code found the electrons' ground state again for the spectrum, with its own PAW datasets, at the structure that an earlier build had relaxed. The spectrum's ε₁ includes, at each photon energy, the part from the empty bands above those that are summed, and from the atoms' cores where their datasets allow that.", "The free electrons' plasma energy is 4.39 eV (3.8 across c and 5.4 along c). The plasmon is given for light polarised along c, where the crystal conducts best. That polarisation's ε₁ first rises through zero at 2.50 eV, but with an ε₂ of 5.6 that is too damped to count as a plasmon. The lowest zero that is sharp, or has little loss, is the plasmon at 18.31 eV.", "Up to 8 eV, the mean ε₂ of the transitions between bands has local peaks of 13 at 4.5 eV and 10 at 7.2 eV. For light polarised along c, the ε₂ of the transitions between bands is already over 1 at 0.3 eV, the lowest energy that is looked at, so no onset is given. A clear window, in which it stays under 1 just above the plasmon, is looked for only where the plasmon lies under 5 eV.", "At 633 nm, by axis, ε is 9.3 + 16i across c and −4.0 + 11i along c. Depending on the polarisation, it reflects 45% across c and 53% along c, a contrast of 8 points.", "Between 0.5 and 5 eV, a small sphere of it in water absorbs with its most prominent peak at 2.48 eV, where its cross-section for each volume is 19 μm² per μm³ and ε is −0.17 + 5.8i for the polarisation that absorbs most. By 5 eV that cross-section has risen further, to 39. The sphere's plasmon needs ε₁ near −3.5 and a small ε₂.", "From 0.78 eV to 2.49 eV, ε₁ is negative for one polarisation and positive for another, and that is the widest of several such stretches. But to count as hyperbolic it has to be larger in size than ε₂ in both, and no such range is 0.05 eV wide. Within that stretch it comes nearest at 1.56 eV, where ε is 8.6 + 18i across c and −10 + 11i along c.", "The 4f electrons of Tb are held in the core, so their absorption is missing.", "ε₁ only grazes zero at the plasmon of 18.31 eV, so a small change in ε₁ would remove that crossing. At energies just above the plasmon it stays under 0.04, and it turns negative again at 18.47 eV. Its widest positive stretch after that is from 20.62 eV to the spectrum's end, at 24.00 eV.", "The remaining notes are on the crystal's structure and ground state.", "Tb is calculated as trivalent, with its 4f electrons held in the core, so their moment and levels are left out. For the structure and ground state, its PAW file is pslibrary's, regenerated with an added f projector that was set by agreement with VASP."]}, "run_times": {"this_property": ["Our DFT code, r²SCAN single point with independent-particle optics (5 atoms, 864 k-points, 40 empty bands, k·p interpolation between the k-points): 10 s on 16 vCPUs (Intel Xeon)."]}}